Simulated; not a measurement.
{"formula": "NaInO2", "space_group": "R-3m", "property": "large polarons", "method": {"name": "r²SCAN, by Fröhlich's model and Feynman's solution of it, from the band masses, the Born charges and the vibrations at Γ", "program": "dft", "known_error": "In our tests on six simple semiconductors and halides, the electrons' coupling lay within 20% of the value that follows from measurements in five (listed by Devreese, arXiv:cond-mat/0004497) and was half of it in CuCl (whose measured phonon we took from memory), and holes, edges of d or f bands and compounds of Pb, Bi or Po weren't tested."}, "notes": ["Spin–orbit coupling is left out. Where an edge is made of the levels of In, other than s levels, it can change that carrier's mass severalfold, and the other values change with the mass.", "Masses are in electron masses, at the polar phonons' energy from each band edge, and α is the Fröhlich coupling. The model leaves out short-range forces, which can trap a carrier whatever its α.", "Here k is in the reciprocal vectors of the cell that is given.", "The remaining notes are on the crystal's structure and ground state.", "The gap in r²SCAN is typically 20 to 30% too narrow, by our tests."], "caution": "Some of these results are doubtful; see the notes after them.", "values": {"electron_frohlich_coupling": 1.41, "electron_polaron_binding_meV": 94, "electron_polaron_mass_m_e": 0.39, "hole_frohlich_coupling": 4.84, "hole_polaron_binding_meV": 338, "hole_polaron_mass_m_e": 16, "mean_longitudinal_polar_phonon_meV": 65}, "structure": {"cell": {"a": 3.241, "c": 16.317}, "sites": [["Na", "3a", 0, 0, 0], ["In", "3b", 0, 0, 0.5], ["O", "6c", 0, 0, 0.2381]], "relaxed_in": "r²SCAN", "starting_structure": "a calculated one from the Materials Project"}, "ground_state": {"method": "r²SCAN", "program": "dft", "energy_above_hull_meV_per_atom": 0, "magnetic_order": "none"}, "notes_on_the_results": {"notes": ["ε∞ is 3.58 and ε₀ is 9.71, and 1/ε∞ − 1/ε₀, as a mean over directions, is 0.176. The longitudinal polar modes that screen most lie at about 67 meV.", "Electrons, at Γ: the conductivity mass is 0.30, and α uses ⟨√m⟩² = 0.30. Summed over the polar modes, α is 1.41, and with a mean phonon of 65 meV the length √(ħ/2mω) is 13.9 Å. The polaron is bound by 93.5 meV, and its mass is 0.39.", "Holes, at the zone-boundary point k = (0, 0, 1.5): the conductivity mass is 3.6, and α uses ⟨√m⟩² = 3.6, over 2 bands. Summed over the polar modes, α is 4.84, and with a mean phonon of 65 meV the length √(ħ/2mω) is 4.1 Å. The polaron is bound by 338 meV, and its mass is 16. The bands' mixing, which is left out, would make the polaron heavier. By direction and band, the masses run from about 0.60 to 16 or more, so one mass stands for them only roughly. So heavy a carrier, with so short a length, may really be a small polaron, which this model doesn't describe.", "The remaining notes are on the crystal's structure and ground state.", "Learned potentials relaxed some other structures of this formula and put them higher, and DFT didn't calculate them, so one may still be lower."]}, "run_times": {"this_property": ["r²SCAN DFPT Γ-point phonons, permittivity and Born charges with their ground state (4 atoms, 338 k-points, further k-points of its own for the field's response): 13 s on 4 vCPUs (Intel Xeon 6975P-C).", "r²SCAN single point with band energies, 5 runs (4 atoms, 196 k-points): from 4 s to 5 s (both of those: bands at 56 k-points) on 4 vCPUs (AMD EPYC), summing to 21 s.", "Together these used 2.3 vCPU-minutes."]}}